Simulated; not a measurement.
{"formula": "Sr2GaVO6", "space_group": "Fm-3m", "property": "band gap", "method": {"name": "HSE06, without phonons or spin–orbit coupling, but for the values that name the coupling", "program": "dft", "known_error": "In our tests on 25 oxides of early transition metals to which it gave 2 to 4 eV, HSE06 missed the measured gap, mostly an edge of absorption, by 0.4 eV on average, and was usually too wide."}, "values": {"band_gap_eV": 2.81, "gap_type": "indirect", "valence_top_at": "Γ", "conduction_bottom_at": "X", "least_direct_gap_eV": 2.9, "least_direct_gap_at": "X", "band_gap_with_spin_orbit_eV": 2.81}, "structure": {"cell": {"a": 7.692}, "sites": [["Sr", "8c", 0.25, 0.25, 0.25], ["Ga", "4a", 0, 0, 0], ["V", "4b", 0.5, 0.5, 0.5], ["O", "24e", 0.2562, 0, 0]], "relaxed_in": "r²SCAN", "starting_structure": "a calculated one from the Open Quantum Materials Database"}, "ground_state": {"method": "r²SCAN", "program": "dft", "energy_above_hull_meV_per_atom": 94, "band_gap_eV": 1.72, "magnetic_order": "none"}, "notes_on_the_results": {"notes": ["Spin–orbit coupling doesn't change the gap in r²SCAN on this structure, and so is taken not to change HSE06's."]}, "run_times": {"this_property": ["HSE06 single point with band energies (10 atoms, 5×5×5 k-mesh, bands at 3 k-points): 13 s on 16 vCPUs (AMD EPYC).", "r²SCAN+SOC single point with band energies (10 atoms, 5×5×5 k-mesh, with a search for the band edges over many further k-points): 5 s on 16 vCPUs (AMD EPYC).", "Together these used 4.8 vCPU-minutes.", "Of these, the runs added for a study of the band edges with spin–orbit coupling (methods run: r²SCAN+SOC) used 80 vCPU-seconds.", "A calculation may also rest on runs that weren't added for it."]}}